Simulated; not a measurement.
{"formula": "Sr3Ga2P4", "space_group": "C2/c", "property": "surface energy and band edges", "of": {"face": "(1 1 0)", "termination": "Sr, with P at 0.42 Å beneath it as cut"}, "method": {"name": "r²SCAN on a slab, with HSE06 for the band edges that are marked so", "program": "dft", "known_error": "In our tests on ten faces, ionisation energies were on average 0.4 eV off in HSE06 and 0.8 in r²SCAN, and up to 1.1 and 1.7 too low (MgO), and seven faces' affinities 0.3 and 0.4 eV off on average, and up to 0.9 and 1.2; the surface energy is untested."}, "notes": ["The cut parts a slightly buckled plane of atoms, and a face that ends in the whole plane can have very different values.", "The cut breaks 10.8 Sr–P (3.03 to 3.13 Å) and 3.6 Ga–P (2.44 Å) bonds per nm², for the two new faces together.", "The slab is bare and stoichiometric. A learned potential (PET-OMat) chose its cut and starting positions, from which r²SCAN relaxed it, with its middle held. A reconstruction may have been missed.", "The remaining notes are on the crystal's structure and ground state.", "The gap in r²SCAN is typically 20 to 30% too narrow, by our tests."], "caution": "The crystal's structure or ground state is in some doubt; see the notes after the results.", "structure": {"cell": {"a": 13.201, "b": 10.219, "c": 6.661, "beta": 90.41}, "sites": [["Sr", "4e", 0, 0.1003, 0.25], ["Sr", "8f", 0.1235, 0.3712, 0.5393], ["Ga", "8f", 0.2037, 0.1205, 0.9174], ["P", "8f", 0.1194, 0.3231, 0.0224], ["P", "8f", 0.1581, 0.0817, 0.5757]], "relaxed_in": "r²SCAN", "starting_structure": "a calculated one from the Materials Project", "slab": {"atoms": 54, "thickness_A": 24.2, "surface_cell": {"a": 6.66, "b": 8.35, "gamma": 89.7}}}, "values": {"surface_energy_J_per_m2": 0.72, "ionisation_energy_eV": 3.08, "electron_affinity_eV": 1.65, "ionisation_energy_hse06_eV": 3.29, "electron_affinity_hse06_eV": 1.51, "gap_at_face_eV": 1.43, "tensile_surface_stress_averaged_over_directions_N_per_m": 0.5, "outer_atoms_move_out_from_slab_middle_A": {"Sr": -0.2}}, "ground_state": {"method": "r²SCAN", "program": "dft", "energy_above_hull_meV_per_atom": 0, "magnetic_order": "none"}, "notes_on_the_results": {"notes": ["Another cut of this face gives 0.71 J/m².", "The remaining notes are on the crystal's structure and ground state.", "Learned potentials relaxed some other structures of this formula and put them higher, and DFT didn't calculate them, so one may still be lower."]}, "run_times": {"this_property": ["The learned potential PET-OMat, first guess at the structure, which DFT may not use (18 atoms): 8 s on 4 vCPUs (AMD EPYC).", "The learned potential PET-OMat, screening and relaxations of candidate slabs, 3 runs (at most 128 atoms): from 70 s (1 face) to 9.8 min (14 faces) on 16 vCPUs (AMD EPYC), summing to 12 min.", "r²SCAN relaxation in a fixed cell, 8 runs (cell with vacuum): from 19 s (36 atoms, 6 k-points, 5 steps) to 97 s (108 atoms, 4 k-points, 5 steps) on 16 vCPUs (AMD EPYC), summing to 6.6 min.", "r²SCAN single point, 17 runs: from 15 s (36 atoms, 12 k-points, cell with vacuum) to 7.7 min (108 atoms, 28 k-points, cell with vacuum) on 16 vCPUs (AMD EPYC), summing to 26 min.", "r²SCAN single point, 5 runs: from 12 s (18 atoms, 36 k-points) to 43 s (36 atoms, 4 k-points, cell with vacuum) on 4 vCPUs (AMD EPYC), summing to 2.3 min.", "r²SCAN single point with band energies, 4 runs (cell with vacuum): from 62 s (54 atoms, 12 k-points, bands at 20 k-points) to 6.9 min (108 atoms, 6 k-points, bands at 17 k-points) on 16 vCPUs (AMD EPYC), summing to 12 min.", "r²SCAN single point with band energies, 2 runs (18 atoms, bands at 1 k-point): 12 s (16 k-points) and 18 s (36 k-points) on 4 vCPUs (AMD EPYC).", "HSE06 single point with band energies (18 atoms, 36 k-points, bands at 4 k-points): 30 s on 32 vCPUs (AMD EPYC).", "HSE06 single point (72 atoms, 2 k-points, cell with vacuum): 41 min on 32 vCPUs (AMD EPYC).", "HSE06 single point, 3 runs (cell with vacuum): from 9.2 min (36 atoms, 4 k-points) to 28 min (72 atoms, 2 k-points) on 16 vCPUs (AMD EPYC), summing to 49 min.", "Together these used 51 vCPU-hours.", "These runs were for 5 cuts of its faces together."]}}